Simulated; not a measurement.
{"formula": "BaPdZnIn", "space_group": "R3m", "property": "plasma frequency and Fermi velocity", "method": {"name": "r²SCAN", "program": "The DFT code and BoltzTraP2 26.3.1", "known_error": "In our tests on 28 metals, its plasma frequencies missed the measured ones by 13% in the median and were mostly too high, most of all in the magnets Fe and FeSn, at 1.7 and 2.6 times the measured."}, "notes": ["BoltzTraP2 interpolated the bands from 213 irreducible k-points. The sums over the Fermi surface are at 300 K, without spin–orbit coupling. The plasma frequency is Drude's, unscreened. All electrons are taken to have one mean free path λ, which isn't calculated. Correlations that make electrons heavier are left out."], "structure": {"cell": {"a": 4.528, "c": 18.17}, "sites": [["Ba", "3a", 0, 0, 0], ["Pd", "3a", 0, 0, 0.1998], ["Zn", "3a", 0, 0, 0.53], ["In", "3a", 0, 0, 0.8068]], "relaxed_in": "r²SCAN", "starting_structure": "a calculated one from the Alexandria database"}, "values": {"plasma_frequency_eV": 4.27, "rms_fermi_velocity_1e5_m_per_s": 7.4, "resistivity_times_mean_free_path_1e-16_ohm_m2": 22.2, "lowest_plasma_frequency_eV": 2.16, "highest_plasma_frequency_eV": 5.0, "resistivity_times_mean_free_path_along_best_axis_1e-16_ohm_m2": 16.8, "resistivity_times_mean_free_path_along_worst_axis_1e-16_ohm_m2": 62.4}, "ground_state": {"method": "r²SCAN", "program": "dft", "energy_above_hull_meV_per_atom": 77, "magnetic_order": "none"}, "notes_on_the_results": {"notes": ["The plasma frequency is 5.00 eV in the ab plane and 2.16 along c, with a root mean square of 4.27. On their own k-mesh, these sums have 0.34 states per eV and atom at the Fermi level.", "The resistivity times λ is 16.8 × 10⁻¹⁶ Ω m² in the ab plane and 62.4 along c, with a harmonic mean of 22.2."]}, "run_times": {"this_property": ["r²SCAN single point with band energies, 3 runs (4 atoms, 500 k-points): from 15 s (bands at 213 k-points) to 23 s (bands at 320 k-points) on 4 vCPUs (AMD EPYC), summing to 56 s.", "BoltzTraP2, band interpolation and Boltzmann transport, 2 runs (4 atoms, 3 bands): 10 s (213 irreducible k-points) and 11 s (80 irreducible k-points) on 4 vCPUs (AMD EPYC).", "Together these used 5.1 vCPU-minutes."]}}